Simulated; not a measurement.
{"formula": "PdPtZn2", "space_group": "Fm-3m", "property": "relaxed structure and formation energy", "method": {"name": "r²SCAN", "program": "our DFT code", "known_error": "On alloys and other crystals with few anions or none in our tests, it missed measured formation enthalpies by 0.05 eV per atom and volumes by 1.5% on average. Its competing phases and elements may have used any of our builds. Put on one zero, their energies agreed within 0.13 meV per atom in nine of ten, but about one magnetic run in fifty ended in another state."}, "notes": ["A learned potential took the relaxation's first steps, and DFT finished it. No distortion of lower symmetry was looked for, except any that an order of spins or orbitals brings, so the crystal may be unstable against one.", "The values with spin–orbit coupling rest on a further run, with no atom moved. All the others leave it out. In our tests on six compounds, our DFT code and VASP differed by 0.01 eV per atom on average in the coupling's effect on the formation energy.", "The hull is built from a list of measured and predicted phases of these elements, in the same method. Most of those were relaxed by a learned potential and then loosely by DFT, which in a few left the potential's cell as it was.", "In our tests the cohesive energies of 22 transition metals missed by 0.4 eV per atom on average, and a compound carries its elements' errors in proportion.", "The states at the Fermi level are averaged over about 0.1 eV.", "The formation energy is relative to fcc Pd (ferromagnetic in r²SCAN, unlike the real metal; the moments lower that metal by about 10 meV per Pd atom), fcc Pt and hcp Zn.", "The relaxed crystal is itself among the listed phases, one from the Materials Project."], "caution": "Some of these results are doubtful; see the notes after them.", "values": {"formation_energy_eV_per_atom": -0.606, "energy_above_hull_meV_per_atom": 20, "cohesive_energy_eV_per_atom": 3.79, "band_gap_eV": 0.0, "states_at_fermi_level_per_eV_per_atom": 0.35, "unenhanced_sommerfeld_coefficient_mJ_per_K2_per_mol_of_atoms": 0.83, "density_g_per_cm3": 12.8, "volume_Å3_per_atom": 14.02, "magnetic_order": "none", "formation_energy_with_spin_orbit_eV_per_atom": -0.586, "band_gap_with_spin_orbit_eV": 0.0, "states_at_fermi_level_with_spin_orbit_per_eV_per_atom": 0.36, "dimensions_of_bonding": 3, "is_polar": false, "nearest_neighbours_Å": {"Pd–Zn": 2.63, "Pt–Zn": 2.63}, "neighbours": {"Pd": "8 Zn at 2.63 Å and 6 Pt at 3.04 Å", "Pt": "8 Zn at 2.63 Å and 6 Pd at 3.04 Å", "Zn": "4 Pt at 2.63 Å, 4 Pd at 2.63 Å and 6 Zn at 3.04 Å"}, "lowest_mixture_of_other_formulas": [{"formula": "PdPt3Zn4", "space_group": "I4/mmm", "share_of_atoms": 0.545, "formation_energy_eV_per_atom": -0.628, "structure_is_by_analogy": true}, {"formula": "Pd4PtZn5", "space_group": "P4/mmm", "share_of_atoms": 0.455, "formation_energy_eV_per_atom": -0.605, "structure_is_from": "Alexandria"}], "energy_above_that_mixture_meV_per_atom": 11}, "structure": {"cell": {"a": 6.076}, "sites": [["Pd", "4a", 0, 0, 0], ["Pt", "4b", 0.5, 0.5, 0.5], ["Zn", "8c", 0.25, 0.25, 0.25]], "relaxed_in": "r²SCAN", "before_relaxation": {"source": "a calculated one from the Alexandria database", "space_group": "Fm-3m", "cell": {"a": 6.148}, "sites": [["Pd", "4a", 0, 0, 0], ["Pt", "4b", 0.5, 0.5, 0.5], ["Zn", "8c", 0.25, 0.25, 0.25]]}}, "notes_on_the_results": {"notes": ["The crystal lies 20 meV per atom above another structure of this formula, one from our own calculations in space group I4/mmm. That structure has a formation energy of −0.626 eV per atom and 14.0 Å³ per atom, and is listed with 4 atoms in its primitive cell. On its own mesh of k-points, that structure's gap is zero in r²SCAN.", "No lower state came from starting with parallel or opposed spins."]}, "run_times": {"relaxation_and_ground_state": ["The learned potential PET-MAD, first guess at the structure, which DFT may not use (4 atoms): 11 s on 4 vCPUs (AMD EPYC).", "Our DFT code, r²SCAN single point, 7 runs: from 6 s (4 atoms, 8×8×8 k-mesh, light settings) to 18 s (8 atoms, 256 k-points, spin-polarised, light settings) on 4 vCPUs (Intel Xeon), summing to 74 s.", "Our DFT code, r²SCAN relaxation, 2 runs (4 atoms): 11 s (9×9×9 k-mesh, 4 steps) and 19 s (16×16×16 k-mesh, 5 steps) on 4 vCPUs (Intel Xeon).", "Our DFT code, r²SCAN single point with band energies (4 atoms, 9×9×9 k-mesh, bands at 132 k-points): 14 s on 4 vCPUs (Intel Xeon).", "Our DFT code, r²SCAN single point with density of states (4 atoms, 14×14×14 k-mesh): 14 s on 4 vCPUs (Intel Xeon).", "Our DFT code, r²SCAN+SOC single point with density of states (4 atoms, 14×14×14 k-mesh): 12 s on 16 vCPUs (Intel Xeon).", "Together these used 13 vCPU-minutes."]}}